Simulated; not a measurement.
{"formula": "AgAlSiTe4", "space_group": "I-4", "property": "Seebeck coefficient against doping and temperature", "of": {"carriers": "holes"}, "method": {"name": "Boltzmann equation at a constant relaxation time, on HSE06's bands with spin–orbit coupling, as our own script fitted them to its levels and r²SCAN's", "program": "The DFT code and BoltzTraP2 26.3.1", "known_error": "In our only tests with gaps over 1 eV in r²SCAN, on three oxides and TiCoSb, whose gaps reach 2.2 eV, it fell short of all 14 measured coefficients, typically by a third."}, "notes": ["BoltzTraP2 interpolated the bands from 186 k-points that symmetry leaves distinct, and misses further points near the edges by about 1 meV.", "Each mass is that of one parabolic band with as many holes and the same conductivity or Seebeck coefficient.", "The values without an axis are for grains of all orientations side by side.", "While one sign of carrier conducts, the coefficient depends on how the relaxation time changes with energy, and not on its length. The second set of values has scattering in proportion to the density of states, which in doped crystals missed measurements by more, nearly always falling short, and sometimes had the wrong sign.", "Doping only moves the Fermi level in the static crystal's bands, which is crude at 10²¹ per cm³. Phonon drag and polarons are left out, and whether the crystal can be so doped or so heated isn't calculated.", "The remaining notes are on the crystal's structure and ground state.", "r²SCAN+rVV10 puts Cu's and Ag's filled d levels too high, so such a compound's gap is typically 0.6 to 1.1 eV too narrow, and can close.", "With spin–orbit coupling a gap in r²SCAN+rVV10 is usually too narrow, so it needn't be nearer the real one than the gap without."], "structure": {"cell": {"a": 6.102, "c": 11.409}, "sites": [["Ag", "2a", 0, 0, 0], ["Al", "2c", 0, 0.5, 0.25], ["Si", "2b", 0, 0, 0.5], ["Te", "8g", 0.2169, 0.2472, 0.6352]], "relaxed_in": "r²SCAN+rVV10", "starting_structure": "a calculated one, made by putting other elements into a structure from the Materials Project or the Crystallography Open Database and relaxing it with the learned potential PET-OMat"}, "values": {"net_doping_per_cm3": [1e+18, 1e+19, 1e+20, 1e+21], "seebeck_coefficient_microvolt_per_K": {"300 K": [409, 234, 123, 56], "600 K": [583, 389, 222, 100], "900 K": [673, 476, 289, 132]}, "seebeck_coefficient_with_scattering_by_density_of_states_microvolt_per_K": {"300 K": [291, 117, 37, 11], "600 K": [434, 243, 94, 21], "900 K": [528, 332, 156, 41]}, "seebeck_coefficient_by_axis_microvolt_per_K": {"a": {"300 K": [401, 226, 120, 57], "600 K": [577, 384, 219, 102], "900 K": [671, 474, 288, 132]}, "c": {"300 K": [431, 253, 131, 53], "600 K": [596, 402, 228, 99], "900 K": [679, 482, 293, 131]}}, "conductivity_over_relaxation_time_1e18_per_ohm_m_s": {"300 K": [0.055, 0.5, 4.0, 32], "600 K": [0.04, 0.4, 3.6, 29], "900 K": [0.033, 0.33, 3.1, 25]}, "conductivity_over_relaxation_time_by_axis_1e18_per_ohm_m_s": {"a": {"300 K": [0.061, 0.55, 4.1, 32], "600 K": [0.042, 0.41, 3.7, 29], "900 K": [0.033, 0.33, 3.2, 25]}, "c": {"300 K": [0.043, 0.42, 3.8, 31], "600 K": [0.037, 0.37, 3.5, 28], "900 K": [0.031, 0.31, 3.0, 25]}}, "undoped_seebeck_coefficient_microvolt_per_K": {"900 K": -154}, "undoped_seebeck_coefficient_with_scattering_by_density_of_states_microvolt_per_K": {"900 K": -532}, "undoped_seebeck_coefficient_by_axis_microvolt_per_K": {"a": {"900 K": -33}, "c": {"900 K": -334}}, "undoped_conductivity_over_relaxation_time_1e18_per_ohm_m_s": {"900 K": 0.00029}, "undoped_conductivity_over_relaxation_time_by_axis_1e18_per_ohm_m_s": {"a": {"900 K": 0.00026}, "c": {"900 K": 0.00035}}, "undoped_carriers_of_each_sign_per_cm3": {"900 K": 3500000000000000.0}, "fermi_level_below_the_valence_band_top_eV": {"300 K": [-0.05, 0.02, 0.11, 0.3], "600 K": [-0.19, -0.07, 0.07, 0.27], "900 K": [-0.36, -0.18, 0.0, 0.24]}, "conductivity_mass_in_electron_masses": {"300 K": [0.51, 0.56, 0.71, 0.89], "600 K": [0.7, 0.71, 0.77, 0.98], "900 K": [0.86, 0.87, 0.9, 1.1]}, "seebeck_mass_in_electron_masses": {"300 K": [0.52, 0.59, 1.0, 1.9], "600 K": [1.0, 1.0, 1.3, 1.8], "900 K": [1.3, 1.4, 1.4, 1.7]}, "highest_power_factor_over_relaxation_time_1e10_W_per_m_K2_s": {"300 K": 10, "600 K": 30, "900 K": 44}, "doping_at_that_power_factor_per_cm3": {"300 K": 9e+20, "600 K": 8e+20, "900 K": 7e+20}, "seebeck_coefficient_at_that_power_factor_microvolt_per_K": {"300 K": 60, "600 K": 111, "900 K": 151}, "with_a_coefficient_of_at_least_100_microvolt_per_K": {"highest_power_factor_over_relaxation_time_1e10_W_per_m_K2_s": {"300 K": 7.4}, "doping_at_that_power_factor_per_cm3": {"300 K": 2e+20}, "seebeck_coefficient_at_that_power_factor_microvolt_per_K": {"300 K": 101}}, "gap_of_these_bands_eV": 1.54}, "ground_state": {"method": "r²SCAN+rVV10", "program": "dft", "energy_above_hull_meV_per_atom": 0, "magnetic_order": "none"}, "notes_on_the_results": {"notes": ["The bands are r²SCAN's, corrected by a fit to HSE06's own levels at 53 k-points. Near the edges the fit misses a point that is left out of it by about 2 meV, on average.", "The bands have a gap of 1.54 eV, against a gap of 1.17 eV in r²SCAN with spin–orbit coupling.", "Within 0.3 eV of their top, the valence bands have maxima at Γ (one valley) and at Γ (one valley, 0.12 eV lower).", "The undoped values hang on the gap, and the coefficient above all on the assumption that electrons and holes have the same relaxation time. At 900 K they hold only for a perfect crystal, since a real one's defects can outnumber so few carriers. At 300 and 600 K the gap is too wide for the sums to give them.", "The highest power factor is sought among the dopings of 10¹⁷ to 10²¹ per cm³ that give the coefficient the carriers' own sign, and leave the Fermi level within 0.5 eV of the gap. At 300 K its coefficient is under 100 μV/K in size, so the carriers' own conduction of heat would leave a poor thermoelectric."]}, "run_times": {"this_property": ["r²SCAN single point, 2 runs (7 atoms): 11 s (4×4×4 k-mesh) and 13 s (200 k-points) on 4 vCPUs (AMD EPYC).", "r²SCAN single point with band energies, 2 runs (7 atoms, 4×4×4 k-mesh): 15 s (bands at 37 k-points) and 17 s (bands at 62 k-points) on 4 vCPUs (AMD EPYC).", "r²SCAN+SOC single point with band energies, 3 runs (7 atoms, 4×4×4 k-mesh): from 14 s (bands at 34 k-points) to 36 s (bands at 137 k-points) on 16 vCPUs (AMD EPYC), summing to 73 s.", "r²SCAN+SOC single point with band energies (7 atoms, 4×4×4 k-mesh, bands at 5 k-points): 21 s on 4 vCPUs (AMD EPYC).", "Gaussian-process model of a hybrid's correction to the bands, 3 runs: 1 s each on 4 vCPUs (Intel Xeon), summing to 3 s.", "HSE06+SOC single point with band energies, 2 runs (7 atoms, 16 k-points, light settings): 1.9 min (bands at 20 k-points) and 2.3 min (bands at 28 k-points) on 16 vCPUs (AMD EPYC).", "BoltzTraP2, band interpolation and Boltzmann transport (7 atoms, 14 bands, 186 irreducible k-points): 5 s on 4 vCPUs (Intel Xeon).", "BoltzTraP2, band interpolation and search for valleys (7 atoms, 14 bands, 186 irreducible k-points): 2 s on 4 vCPUs (Intel Xeon).", "Together these used 92 vCPU-minutes."]}}